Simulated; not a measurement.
{"film": "Mo2N", "face": "β-Mo₂N(001)", "precursor": "Mo((CH3)3CN)2(N(CH3)2)2", "co_reactants": ["NH3", "H2"], "about": "A calculated cycle of thermal atomic layer deposition (ALD), in growth on one face of the film itself, so it says nothing of nucleation on another material. Its values are calculated, and use a measurement only where they say so. The precursor and the process may never have been tried, and volatility wasn't calculated. * marks an adsorbed species, (g) a gas and (s) a solid. Formulas show which atoms are joined, and no multiple bonds.", "caveat": "In rev-vdW-DF2's tests of this slab with Cl, CO and an adatom, a finer k-mesh than the energies' moved an energy of adsorption by up to 0.03 eV (1.3%), a wider cell (where the site was the same) by 0.01 eV (0.4%), and more held layers by 0.01 eV (0.6%), where the percentages are of those energies' mean size. In rev-vdW-DF2 3.5% of the bulk crystal's phonon modes are imaginary, down to 125i cm⁻¹, so it may distort, though this slab didn't. By that functional's static energies this ending would take up more N wherever the film is stable, so a lone fragment here binds to a face that would probably be partly covered. Vibrations are taken on a rigid slab, so by the reduced mass the stretch of a bond to one of its N, other than H's, can be a quarter or more too low. The film is taken to be this form of the crystal, though it may grow in another, or be amorphous.", "series": ["Thermal ALD on β-Mo₂N(001) with NH3 and then H2, in which the metal's precursor changes", "Thermal ALD on β-Mo₂N(001) from Mo((CH3)3CN)2(N(CH3)2)2, in which the co-reactant changes", "Thermal ALD from Mo((CH3)3CN)2(N(CH3)2)2 and NH3 and then H2, in which the film or its face changes"], "conditions": "Mo((CH3)3CN)2(N(CH3)2)2 at 10 Pa for 2 s, then NH3 at 100 Pa for 10 s, then H2 at 100 Pa for 10 s, each followed by 5 s in vacuum.", "method": {"slab": "The slab was cut from the crystal at rev-vdW-DF2's lattice (a = 4.244, c = 7.987 Å), and is 10.3 Å thick, with its lowest 67% of atoms held and Mo and N outermost. In rev-vdW-DF2 it had the lowest surface energy of 12 endings with the film's own formula, of 8 low-index faces that aren't polar, each in its smallest cell.", "dft": "Plane-wave PAW DFT in our DFT code. Each adsorbed fragment and each step was calculated alone on a slab about 11 to 14 Å wide. Learned potentials proposed poses and paths, and rev-vdW-DF2 gave the structures and the adsorbates' harmonic vibrations. r²SCAN+rVV10, optB88-vdW and RPBE are single points on those. optB88-vdW is close kin to rev-vdW-DF2, so their agreement shows little. RPBE has no dispersion, and can leave a molecule unbound on those structures, which acts as a false barrier to its landing, so its kinetics means little for bulky precursors.", "network": "The steps were listed by rule: the loss of each ligand, the scissions of small fragments, chosen transfers of H and of ligands, and the ways to volatile products. A step outside that list may be faster. A metal complex or silane that any of our cycles doses is taken only in the pose in which it lands, even where a step makes it on the face. Some have a form that is lower by 0.2 to about 2 eV, so such a step can be far too slow. A larger ligand breaks down only by the one or two routes that a rough search with the learned potential PET-MAD found easiest, and takes H in one order. That choice matters: for one Ru precursor, adding other cycles' carbon fragments cut the growth 7 to 600 times, and the precursor's own deposition thousands of times. On a nitride the metal can also take one NH3, or a fragment of it, which may have fewer H as ligands leave. It keeps that while its other ligands leave in one assumed order. The metal and its N then join a nitride as at a kink, bare or with one adsorbed O, or in the further run with one halogen, and nitrides can grow in every run. No N bridges two adsorbed metal atoms, and the slab's own N can be bonded to, but leaves only by way of the solid. An amine or a hydrazine gives the metal N only by breaking on the face. For crowding, species with only N, H and the metal count as a co-reactant's, whichever reactant brought their N.", "rates": "Harmonic transition-state theory, on the adsorbates' own modes less a saddle's lowest, with those under 50 cm⁻¹ raised to that, and ideal gases with their full entropy. There's no tunnelling, and equivalent paths count once. Diffusion and a molecule's landing in its adsorbed state are assumed to have no barrier. An atom joins or leaves a solid, with no barrier, as a bare adatom. On a flat face a lone one usually lies well above the solid, so the last ligand may leave more easily at a real step or island. A metal atom can also do so with one of the face's O, as at a kink, and in a further run with one halogen. Either can give etching, which may or may not be real. Where DFT's layers of a compound film's own elements, or of Al or Zn, gather into islands, atoms also pass straight between those and the solids, which can speed etching as well as growth, though a step's values are a lone adatom's. Other atoms first have to leave theirs.", "simulation": "Our own mean-field rate equations, with 15 sites a nm² and nothing fitted to measurements, ran from the clean face for up to 100 cycles. Residues can go on building up for thousands, so even a growth that isn't marked as still changing may later fall, or stop. By-products never return, one with a metal, Si or B but no C or H leaves no faster than its vapour pressure in that functional allows (where it isn't also a reactant, and the calculated solids and 100 Pa of O2 can make it up; RPBE's is often many powers of ten above the others', and can give false etching), and the face keeps its structure. In a cycle, residues stay on top and block the face, and a solid that their chemical potentials favour is only noted. The precursor was also run by itself, on the steps that all its cycles on this face share, and once more with its metal's carbides, nitrides, oxides and phosphides free to grow and one atomic layer of the film within reach. Any carbon of its own can also become graphite, with no barrier, in a third such run, and in no other. In those three its own O, and its N except on a nitride, are crowded as its other fragments are. No other solid has a surface of its own, so the model can miss the growth of an oxide that ends a real window. The cycles ended sooner only where they repeated exactly, or were very slow to integrate. Any others are marked as still changing if their deposit varied by over 5% plus 0.005 atoms a nm² in the last 30, unless they swing. A swing's mean can depend on the time steps. The metal and each calculated compound of the film's two elements can grow, with no barrier to nucleation or to mixing, though a bare metal atom reaches a compound only through its pure solid, and one atomic layer of the earlier film can react in each cycle, or in the whole of a reactant's run by itself. Many windows rest on that depth. Bare foreign adatoms that are under 1e-20 a site name no solid, unless the face also holds islands of them, or bare carbon chains.", "crowding": "A fragment's binding weakens as in DFT's layers of it, or of one with the same two or more atoms other than H, and steeply beyond the densest, which a small cell can make too sharp for a large ligand. Any other, and NH3, is raised by the layer's spreading pressure times its van der Waals footprint, and if it's volatile by at most its binding. Any attraction in DFT's layers is left out, unless single atoms gather into islands. A gas with a calculated vapour pressure counts as volatile above 1e-4 Pa, a sharp switch that can itself start or stop the growth. Only this cycle's own layers lend their curves, so another cycle on this face may crowd the same fragment differently. A molecule that may lie on top of the layer takes almost no room, so one that evaporates slowly can pile up past a layer. A metal complex's saddle is raised as its reactants are, and any other by the mean of its two sides. There are no hydrogen bonds between unlike species, so NH3 and H2O are hindered too much. In 5678 of our rev-vdW-DF2 calculations of a fragment or a saddle in a layer of another, made after this rule was chosen, the mean rise was 0.52 eV, and 0.80 eV by this rule, whose mean error was 0.50 eV (77% of the rises' mean size). 40% of those layers were of O, CO, Cl or F, and 75% on pure metals. A full layer can jam, since a step's products need their whole size in it, which can give a false lack of growth. Growth can be very sensitive to those sizes: making one residue 7% smaller cut one cycle's a hundredfold, and giving fragments that differ only in H their own sizes, in place of one, moved some onsets by over 200 K, in several functionals alike. The model also assumes that H crowds only H, that bare metal atoms crowd only each other, that a co-reactant's own O, N, halogen, Si, B, Al or Zn species crowd only each other (but for O beside a halide or oxide precursor), and that all the rest crowd each other. In DFT's layers those groups do crowd each other. The assumption stands in for a real layer's defects and for reactions on top of it, so the groups' amounts can add up to more than a real face holds. One further run has a single group. Where a layer was calculated in two cells, and its lone fragment binds more strongly in the wider one than in the narrower, that gain is left out, as is any smaller repulsion."}, "checks_against_measurements": ["This model missed our pass mark against published processes (70% of each outcome right, and temperatures within 50 K, better than guessing their median and 75% in order). So did an earlier version, whose cases guided its changes. It ran at its own doses, on flat faces, and is fitted to no case, but wasn't built blind to any. Growth counted, self-limited or not, at any temperature that the paper tried, unless one foreign solid stayed favoured. The figures are rev-vdW-DF2's. Its new cases are too few for a pass. Of 6 processes that grew the metal, it grew it in 3, but all of those are just old cases with one more dose. In 6 that grew an oxide or a nitride, it grew no metal, but nothing else either. For 7 precursors, its temperatures of decomposition were a mean 219 K from the published ones (42% of the absolute temperature; +162 K with its sign), or 120 K (23%; +40 K) if their carbon can become graphite, against 85 K for guessing their median. Many of the published ones are only upper bounds, and one is disputed. On the old cases, which are no test of the changes, it grew the metal in 19 of the 24 that did (RPBE in 4, and rev-vdW-DF2 in 2 if every adsorbate crowds every other), and wrongly in 3 of the 11 that didn't. It was off by 78 K (16%; +58 K) in 18 lowest reported temperatures of growth, against 47 K for guessing, and by 267 K (50%; +255 K) in 8 of decomposition, or 126 K (24%; +37 K) with graphite, against 86 K. Temperatures outside 50 to 650 °C count as those ends, and without graphite 9 of the 15 precursors didn't decompose below 650 °C. Most of the processes that grew the metal burn the ligands of Ru, Rh or Ir, and none confirms the model's growth from a chloride, or of a silicide or an aluminide.", "The model also missed our pass mark on published processes for Co, Cu, Ni, Pt, W and four nitrides, with no silicide or aluminide among them. They were listed beforehand, but the model was then changed after runs on closely related cycles, and a few weren't calculated. In rev-vdW-DF2 it grew the metal in 13 of 15 that did (7 if every adsorbate crowds every other, and 4 in RPBE), though two of those were only a Cu precursor's own decomposition. The count stayed at 13 until more of nitrogen's steps were added, which made it 14, but that came after these results had been seen, so the gain is no test. It grew the metal in just 2 of 12 more that had been set aside as poorer tests. It grew a conducting nitride in 2 of 10 that did, and only from 450 °C. Of 28 that gave an oxide, another nitride or nothing, it wrongly grew the conductor in 11 (4 with that crowding), and nothing in 14. With O₂ or O₃ as the only co-reactant, all 12 processes of Co, Cu, Ni and W really gave oxides, but it gave the metal in 7. It was off by a mean 122 K (23% of the absolute temperature; +89 K with its sign) in 11 lowest reported temperatures of growth, most of all on the nitrides, against 79 K for guessing their median. In 11 temperatures of decomposition, many only bounds and none on Cu or Ni, it was off by 264 K (51%; +264 K), or 135 K (26%; +84 K) with graphite, against 66 K. Those figures count as 650 °C the 2 that didn't grow below that, and the 7 that didn't decompose (1 with graphite).", "Against the tabulated enthalpies of 26 whole reactions of 12 precursors (halides, carbonyls and RuO₄), for each molecule of precursor, the mean absolute error was 1.57 eV (47% of the mean size) in rev-vdW-DF2, 1.59 (47%) in r²SCAN+rVV10, 1.94 (57%) in optB88-vdW and 1.76 (52%) in RPBE. Every one was too far uphill in every method, so the methods' spread doesn't show this error. VASP repeated three of them in all but RPBE, and was a further 0.05 to 0.36 eV uphill (2% to 13% of the error). In rev-vdW-DF2, 93 differences between them of over 0.3 eV (5.1 on average) were 15% off, and 95% had the right sign. So rev-vdW-DF2 missed our pass mark (0.5 eV and 15%). For 3 that burn two precursors' ligands, the mean absolute error was 5.53 eV (8.9% of the mean size) in rev-vdW-DF2, 4.46 (7.1%) in r²SCAN+rVV10, 5.67 (9.1%) in optB88-vdW and 4.88 (7.8%) in RPBE. So rev-vdW-DF2 missed our pass mark (the same).", "Against 15 barriers of small molecules on Ru, Rh, Ir and NiAl, derived from measurements (three are those of functionals that match molecular beams, one of them RPBE), the mean absolute error was 0.41 eV (46% of the mean size) in rev-vdW-DF2, 0.50 (55%) in r²SCAN+rVV10, 0.35 (39%) in optB88-vdW and 0.16 (18%) in RPBE. On average rev-vdW-DF2 put the 7 from the gas 0.56 eV (77%) too low, the 5 splittings on the surface 0.29 eV (31%) too low and the 3 recombinations 0.28 eV (22%) too high. In rev-vdW-DF2, 29 differences between them of over 0.2 eV (0.87 on average) were 58% off, and 86% had the right sign. So rev-vdW-DF2 missed our pass mark (0.2 eV and 25%, with differences under 50% off and 85% right in sign). RPBE met it. Trends between faces are barely tested. No measured case had a halogen, a precursor or a large ligand, or was on Mo or a silicide.", "Against 9 binding energies of H, O and small molecules on Ru, Rh and Ir, derived from measurements, the mean absolute error was 0.33 eV (29% of the mean size) in rev-vdW-DF2, 0.49 (43%) in r²SCAN+rVV10, 0.33 (29%) in optB88-vdW and 0.29 (25%) in RPBE. In rev-vdW-DF2, all of them were too strong. RPBE's error is mostly that of NH₃ and two alkanes, which it binds too weakly or not at all. In rev-vdW-DF2, 7 differences between them of over 0.2 eV (0.61 on average) were 25% off, and 100% had the right sign. So rev-vdW-DF2 missed our pass mark (0.2 eV and 25%, with differences under 50% off and 85% right in sign). Trends between faces are barely tested. No measured case had a halogen, a precursor or a large ligand, or was on Mo or a compound."], "this_network": {"fragments": 122, "steps": {"with a saddle": 231, "with no saddle on their lowest proposed path": 5, "with an estimated top": 9, "left out for want of a value": 1}, "layers": 14, "left_out": ["Mo((CH3)3CN)2(N(CH3)2)(NH3)* → Mo((CH3)3CN)2(HN(CH3)2)(NH2)*"]}, "how_steps_are_given": "Each functional's list is the reaction energy and the barrier (electronic, in eV), and log10 of the rate constant per second at 200, 300 and 400 °C. All are for the bare face, and count from reactants that lie apart, so crowding changes them. A rate is the constant times each reactant's coverage, and a landing's is for one site at its dose's pressure. The bonds and the prefactor are rev-vdW-DF2's, and the prefactor goes with the electronic barrier at 300 °C. The lists of fastest steps rank only scissions, chosen transfers and desorption, and not additions or most other reverse steps, which may be faster.", "cycle": {"simulation": "rev-vdW-DF2's at 400 °C", "outcome": "self-limited growth, off the film's composition, with solid C favoured", "its last cycle's balance for each Mo atom, to two figures, without traces but with side reactions, which an endless supply of gas can make huge": "Mo((CH3)3CN)2(N(CH3)2)2(g) + 1.8 NH3(g) → MoN(s) + 2 CH3C(CH2)CH3(g) + 3.9 HCN(g) + 7.7 H2(g) + 0.44 N2(g) + 0.056 CH4(g)", "route": "One closed route along that cycle's net flows, for one unit of MoN. Others run beside it, so its net reaction needn't be the balance. On balance this route takes up no H2.", "net": {"reaction": "Mo((CH3)3CN)2(N(CH3)2)2(g) + NH3(g) → MoN(s) + 2 CH3C(CH2)CH3(g) + 4 HCN(g) + 13/2 H2(g)", "electronic energy, and free energy at 200, 300 and 400 °C with each gas at 1 bar, in eV": {"rev-vdW-DF2": [8.61, -0.13, -1.59, -3.05], "r²SCAN+rVV10": [9.57, 0.82, -0.63, -2.1], "optB88-vdW": [8.43, -0.32, -1.77, -3.24], "RPBE": [7.53, -1.21, -2.67, -4.13]}, "agreement": "The functionals agree on the sign at 300 °C, where they differ by up to 2.04 eV, or 123% of its mean size."}, "doses": [{"dose": "Mo((CH3)3CN)2(N(CH3)2)2", "sum": "Mo((CH3)3CN)2(N(CH3)2)2(g) → MoN(s) + 2 CH3C(CH2)CH3(g) + 2 HCN(g) + 6 H2(g) + 2 C* + N*", "steps": [{"step": "Mo((CH3)3CN)2(N(CH3)2)2(g) → Mo((CH3)3CN)2(N(CH3)2)2*", "rev-vdW-DF2": [-5.46, 0.0, 3.7, 3.6, 3.6], "r²SCAN+rVV10": [-6.24, 0.0, 3.7, 3.6, 3.6], "optB88-vdW": [-5.58, 0.0, 3.7, 3.6, 3.6], "RPBE": [-0.86, 0.0, 0.8, -0.7, -1.7]}, {"step": "Mo((CH3)3CN)2(N(CH3)2)2* → Mo((CH3)3CN)2(N(CH3)2)* + N(CH3)2*", "rev-vdW-DF2": [-0.13, 0.8, 5.7, 7.1, 8.1], "r²SCAN+rVV10": [-0.08, 0.83, 5.4, 6.8, 7.9], "optB88-vdW": [-0.1, 0.78, 5.9, 7.3, 8.2], "RPBE": [-0.64, 0.58, 8.0, 9.0, 9.7], "bonds_at_the_saddle": "Mo–N 3.65 Å", "log10_prefactor": 14.1}, {"step": "N(CH3)2* → CH3NCH2* + H*", "times": "2", "rev-vdW-DF2": [-0.66, 0.49, 8.9, 9.6, 10.0], "r²SCAN+rVV10": [-0.59, 0.54, 8.4, 9.1, 9.7], "optB88-vdW": [-0.51, 0.58, 8.0, 8.8, 9.3], "RPBE": [-0.36, 0.7, 6.7, 7.7, 8.4], "bonds_at_the_saddle": "C–H 1.48 Å", "log10_prefactor": 13.9}, {"step": "CH3NCH2* → CH3NCH* + H*", "times": "2", "rev-vdW-DF2": [-0.07, 0.37, 10.1, 10.6, 11.0], "r²SCAN+rVV10": [-0.01, 0.39, 9.8, 10.4, 10.8], "optB88-vdW": [-0.01, 0.38, 9.9, 10.5, 10.9], "RPBE": [0.0, 0.38, 9.9, 10.5, 10.9], "bonds_at_the_saddle": "C–H 1.74 Å", "log10_prefactor": 13.9}, {"step": "CH3NCH* → CH3NC* + H*", "times": "2", "rev-vdW-DF2": [0.0, 0.5, 9.0, 9.7, 10.3], "r²SCAN+rVV10": [0.07, 0.52, 8.8, 9.6, 10.2], "optB88-vdW": [0.11, 0.57, 8.2, 9.1, 9.8], "RPBE": [0.01, 0.49, 9.1, 9.8, 10.4], "bonds_at_the_saddle": "C–H 1.54 Å", "log10_prefactor": 14.2}, {"step": "CH3NC* → CN* + CH3*", "times": "2", "rev-vdW-DF2": [-0.23, 1.33, -0.1, 2.2, 3.9], "r²SCAN+rVV10": [-0.41, 1.33, -0.1, 2.2, 3.9], "optB88-vdW": [-0.26, 1.29, 0.3, 2.5, 4.1], "RPBE": [-0.08, 1.48, -1.6, 0.9, 2.8], "bonds_at_the_saddle": "N–C 1.95 Å", "log10_prefactor": 13.9}, {"step": "CH3* → CH2* + H*", "times": "2", "rev-vdW-DF2": [-0.22, 0.64, 7.4, 8.4, 9.1], "r²SCAN+rVV10": [-0.15, 0.72, 6.7, 7.8, 8.6], "optB88-vdW": [-0.08, 0.7, 6.9, 8.0, 8.7], "RPBE": [0.0, 0.76, 6.2, 7.4, 8.3], "bonds_at_the_saddle": "C–H 1.70 Å", "log10_prefactor": 14.1}, {"step": "CH2* → CH* + H*", "times": "2", "rev-vdW-DF2": [-0.59, 0.08, 12.5, 12.6, 12.6], "r²SCAN+rVV10": [-0.54, 0.08, 12.5, 12.6, 12.6], "optB88-vdW": [-0.54, 0.1, 12.3, 12.4, 12.5], "RPBE": [-0.53, 0.08, 12.5, 12.5, 12.6], "bonds_at_the_saddle": "C–H 1.48 Å", "log10_prefactor": 13.3}, {"step": "CH* → C* + H*", "times": "2", "rev-vdW-DF2": [-0.25, 0.51, 8.4, 9.2, 9.8], "r²SCAN+rVV10": [-0.2, 0.53, 8.3, 9.1, 9.7], "optB88-vdW": [-0.16, 0.57, 7.8, 8.7, 9.3], "RPBE": [-0.09, 0.61, 7.4, 8.4, 9.1], "bonds_at_the_saddle": "C–H 1.51 Å", "log10_prefactor": 13.8}, {"step": "CN* + H* → HCN*", "times": "2", "rev-vdW-DF2": [0.22, 0.49, 7.1, 8.1, 8.7], "r²SCAN+rVV10": [0.22, 0.46, 7.4, 8.3, 9.0], "optB88-vdW": [0.14, 0.46, 7.4, 8.3, 9.0], "RPBE": [0.16, 0.44, 7.6, 8.5, 9.1], "bonds_at_the_saddle": "C–H 1.55 Å", "log10_prefactor": 12.4}, {"step": "HCN* → HCN(g)", "times": "2", "rev-vdW-DF2": [2.39, 2.39, -8.5, -4.1, -1.0], "r²SCAN+rVV10": [2.56, 2.56, -10.2, -5.5, -2.2], "optB88-vdW": [2.3, 2.3, -7.4, -3.2, -0.3], "RPBE": [1.51, 1.51, 0.9, 3.7, 5.6], "log10_prefactor": 17.0}, {"step": "2 H* → H2*", "times": "6", "rev-vdW-DF2": [0.37, 0.56, 6.6, 7.8, 8.6], "r²SCAN+rVV10": [0.29, 0.45, 7.8, 8.8, 9.4], "optB88-vdW": [0.26, 0.44, 7.8, 8.8, 9.4], "RPBE": [0.26, 0.42, 8.0, 8.9, 9.6], "bonds_at_the_saddle": "H–H 1.35 Å", "log10_prefactor": 12.7}, {"step": "H2* → H2(g)", "times": "6", "rev-vdW-DF2": [0.58, 0.58, 9.6, 10.5, 11.2], "r²SCAN+rVV10": [0.69, 0.69, 8.4, 9.5, 10.3], "optB88-vdW": [0.55, 0.55, 9.9, 10.7, 11.3], "RPBE": [0.33, 0.33, 12.3, 12.7, 13.0], "log10_prefactor": 15.6}, {"step": "Mo((CH3)3CN)2(N(CH3)2)N* → Mo((CH3)3CN)2N* + N(CH3)2*", "rev-vdW-DF2": [0.41, 0.74, 5.9, 7.3, 8.2], "r²SCAN+rVV10": [0.44, 0.77, 5.6, 7.0, 8.0], "optB88-vdW": [0.48, 0.74, 6.0, 7.3, 8.2], "RPBE": [0.13, 0.57, 7.7, 8.7, 9.5], "bonds_at_the_saddle": "Mo–N 3.43 Å", "log10_prefactor": 13.8}, {"step": "Mo((CH3)3CN)2N* → Mo((CH3)3CN)2* + N*", "rev-vdW-DF2": [-0.68, 0.75, 5.7, 7.1, 8.1], "r²SCAN+rVV10": [-0.54, 0.81, 5.1, 6.6, 7.7], "optB88-vdW": [-0.64, 0.62, 7.2, 8.3, 9.1], "RPBE": [-0.59, 0.49, 8.5, 9.4, 10.1], "bonds_at_the_saddle": "Mo–N 3.31 Å", "log10_prefactor": 13.7}, {"step": "Mo((CH3)3CN)2* → Mo(CH3C(CH2)(CH3)N)((CH3)3CN)* + H*", "rev-vdW-DF2": [0.0, 0.84, 5.1, 6.4, 7.4], "r²SCAN+rVV10": [0.04, 0.93, 4.2, 5.6, 6.7], "optB88-vdW": [0.06, 0.9, 4.5, 5.9, 6.9], "RPBE": [0.2, 1.0, 3.5, 5.1, 6.2], "bonds_at_the_saddle": "C–H 1.61 Å", "log10_prefactor": 13.8}, {"step": "Mo(CH3C(CH2)(CH3)N)((CH3)3CN)* → Mo((CH3)3CN)* + CH3C(CH2)(CH3)N*", "rev-vdW-DF2": [1.12, 1.52, -2.9, -0.2, 1.8], "r²SCAN+rVV10": [1.35, 1.64, -4.2, -1.2, 1.0], "optB88-vdW": [1.19, 1.55, -3.2, -0.4, 1.6], "RPBE": [1.27, 1.7, -4.9, -1.7, 0.5], "bonds_at_the_saddle": "Mo–N 2.79 Å", "log10_prefactor": 13.2}, {"step": "Mo((CH3)3CN)2(N(CH3)2)* + N* → Mo((CH3)3CN)2(N(CH3)2)N*", "rev-vdW-DF2": [0.17, 1.15, 0.3, 2.4, 3.9], "r²SCAN+rVV10": [-0.02, 1.0, 1.8, 3.7, 5.0], "optB88-vdW": [0.1, 1.04, 1.4, 3.3, 4.7], "RPBE": [0.18, 1.0, 1.8, 3.7, 5.0], "bonds_at_the_saddle": "Mo–N 3.30 Å", "log10_prefactor": 12.5}, {"step": "Mo((CH3)3CN)* + N* → Mo((CH3)3CN)N*", "rev-vdW-DF2": [-0.34, 0.72, 4.8, 6.2, 7.1], "r²SCAN+rVV10": [-0.54, 0.59, 6.2, 7.3, 8.1], "optB88-vdW": [-0.38, 0.68, 5.3, 6.6, 7.4], "RPBE": [-0.5, 0.66, 5.5, 6.7, 7.6], "bonds_at_the_saddle": "Mo–N 2.78 Å", "log10_prefactor": 12.5}, {"step": "Mo((CH3)3CN)N* → MoN* + (CH3)3CN*", "rev-vdW-DF2": [0.44, 0.93, 2.7, 4.4, 5.6], "r²SCAN+rVV10": [0.65, 0.97, 2.3, 4.1, 5.3], "optB88-vdW": [0.46, 0.94, 2.6, 4.3, 5.5], "RPBE": [0.77, 1.3, -1.2, 1.1, 2.8], "bonds_at_the_saddle": "Mo–N 2.56 Å", "log10_prefactor": 12.6}, {"step": "(CH3)3CN* → CH3C(CH2)(CH3)N* + H*", "rev-vdW-DF2": [-0.08, 0.8, 5.5, 6.8, 7.7], "r²SCAN+rVV10": [-0.05, 0.85, 5.0, 6.3, 7.3], "optB88-vdW": [0.02, 0.88, 4.7, 6.1, 7.1], "RPBE": [0.13, 0.95, 3.9, 5.4, 6.5], "bonds_at_the_saddle": "C–H 1.50 Å", "log10_prefactor": 13.8}, {"step": "CH3C(CH2)(CH3)N* → CH3C(CH2)CH3* + N*", "times": "2", "rev-vdW-DF2": [-0.37, 0.82, 5.5, 7.0, 8.1], "r²SCAN+rVV10": [-0.46, 0.89, 4.8, 6.5, 7.6], "optB88-vdW": [-0.38, 0.78, 6.0, 7.4, 8.4], "RPBE": [-0.25, 0.74, 6.4, 7.7, 8.7], "bonds_at_the_saddle": "C–N 2.22 Å", "log10_prefactor": 14.3}, {"step": "CH3C(CH2)CH3* → CH3C(CH2)CH3(g)", "times": "2", "rev-vdW-DF2": [1.43, 1.43, 2.5, 5.1, 6.9], "r²SCAN+rVV10": [1.68, 1.68, -0.2, 2.9, 5.0], "optB88-vdW": [1.44, 1.44, 2.4, 5.0, 6.8], "RPBE": [0.12, 0.12, 13.0, 13.1, 13.1], "log10_prefactor": 17.7}, {"step": "MoN* → MoN(s), as at a kink, with no saddle by assumption", "reaction_energy_eV": {"rev-vdW-DF2": -1.64, "r²SCAN+rVV10": -1.71, "optB88-vdW": -1.57, "RPBE": -1.44}}]}, {"dose": "NH3", "sum": "NH3(g) + C* → HCN(g) + H2(g)", "steps": [{"step": "NH3(g) → NH3*", "rev-vdW-DF2": [-1.28, 0.0, 5.3, 5.2, 5.2], "r²SCAN+rVV10": [-1.35, 0.0, 5.3, 5.2, 5.2], "optB88-vdW": [-1.3, 0.0, 5.3, 5.2, 5.2], "RPBE": [-0.73, 0.0, 5.3, 5.2, 5.2]}, {"step": "NH3* → NH2* + H*", "rev-vdW-DF2": [-0.25, 1.12, 2.8, 4.5, 5.7], "r²SCAN+rVV10": [-0.26, 1.17, 2.3, 4.1, 5.3], "optB88-vdW": [-0.2, 1.15, 2.4, 4.2, 5.4], "RPBE": [-0.05, 1.24, 1.5, 3.4, 4.8], "bonds_at_the_saddle": "N–H 1.48 Å", "log10_prefactor": 14.3}, {"step": "NH2* + C* → CNH2*", "rev-vdW-DF2": [0.89, 1.48, -2.3, 0.5, 2.4], "r²SCAN+rVV10": [0.96, 1.55, -3.0, -0.1, 1.8], "optB88-vdW": [0.92, 1.49, -2.4, 0.3, 2.2], "RPBE": [0.81, 1.37, -1.2, 1.4, 3.1], "bonds_at_the_saddle": "C–N 2.00 Å", "log10_prefactor": 13.4}, {"step": "CNH2* → CNH* + H*", "rev-vdW-DF2": [0.0, 1.33, 1.0, 3.2, 4.8], "r²SCAN+rVV10": [0.02, 1.36, 0.7, 3.0, 4.5], "optB88-vdW": [0.04, 1.33, 1.0, 3.2, 4.8], "RPBE": [0.13, 1.29, 1.4, 3.6, 5.0], "bonds_at_the_saddle": "N–H 1.52 Å", "log10_prefactor": 14.9}, {"step": "CNH* → CN* + H*", "rev-vdW-DF2": [-0.26, 0.84, 5.7, 7.0, 8.0], "r²SCAN+rVV10": [-0.29, 0.85, 5.6, 7.0, 7.9], "optB88-vdW": [-0.24, 0.83, 5.7, 7.1, 8.0], "RPBE": [-0.19, 0.85, 5.5, 6.9, 7.9], "bonds_at_the_saddle": "N–H 1.50 Å", "log10_prefactor": 14.4}, {"step": "CN* + H* → HCN*", "values": "as above"}, {"step": "HCN* → HCN(g)", "values": "as above"}, {"step": "2 H* → H2*", "values": "as above"}, {"step": "H2* → H2(g)", "values": "as above"}]}, {"dose": "H2", "sum": "1/2 H2(g) + C* + N* → HCN(g)", "steps": [{"step": "H2(g) → H2*", "times": "1/2", "rev-vdW-DF2": [-0.58, 0.0, 5.8, 5.7, 5.7], "r²SCAN+rVV10": [-0.69, 0.0, 5.8, 5.7, 5.7], "optB88-vdW": [-0.55, 0.0, 5.8, 5.7, 5.7], "RPBE": [-0.33, 0.0, 5.8, 5.7, 5.7]}, {"step": "H2* → 2 H*", "times": "1/2", "rev-vdW-DF2": [-0.37, 0.18, 12.2, 12.4, 12.6], "r²SCAN+rVV10": [-0.29, 0.15, 12.5, 12.7, 12.8], "optB88-vdW": [-0.26, 0.19, 12.2, 12.4, 12.6], "RPBE": [-0.26, 0.17, 12.4, 12.6, 12.7], "bonds_at_the_saddle": "H–H 1.35 Å", "log10_prefactor": 14.0}, {"step": "H* + N* → NH*", "rev-vdW-DF2": [0.07, 1.16, 0.3, 2.5, 4.0], "r²SCAN+rVV10": [0.04, 1.14, 0.5, 2.7, 4.2], "optB88-vdW": [0.01, 1.13, 0.5, 2.7, 4.2], "RPBE": [-0.01, 1.11, 0.8, 2.9, 4.4], "bonds_at_the_saddle": "N–H 1.45 Å", "log10_prefactor": 12.7}, {"step": "NH* + H* → NH2*", "rev-vdW-DF2": [0.28, 1.38, -2.3, 0.4, 2.2], "r²SCAN+rVV10": [0.14, 1.38, -2.2, 0.4, 2.3], "optB88-vdW": [0.21, 1.35, -2.0, 0.6, 2.4], "RPBE": [0.09, 1.34, -1.8, 0.8, 2.6], "bonds_at_the_saddle": "N–H 1.34 Å", "log10_prefactor": 12.5}, {"step": "NH2* + C* → CNH2*", "values": "as above"}, {"step": "CNH2* → CNH* + H*", "values": "as above"}, {"step": "CNH* → CN* + H*", "values": "as above"}, {"step": "CN* + H* → HCN*", "values": "as above"}, {"step": "HCN* → HCN(g)", "values": "as above"}]}]}, "competing_reactions": {"fastest_steps_of_each_reactant_and_ligand": {"Mo((CH3)3CN)2(N(CH3)2)2*": [{"step": "Mo((CH3)3CN)2(N(CH3)2)2* → Mo((CH3)3CN)2(N(CH3)2)* + N(CH3)2*", "values": "as above"}, {"step": "Mo((CH3)3CN)2(N(CH3)2)2* → Mo(CH3C(CH2)(CH3)N)((CH3)3CN)(N(CH3)2)2* + H*", "rev-vdW-DF2": [-0.19, 0.73, 5.7, 6.8, 7.6], "r²SCAN+rVV10": [-0.18, 0.77, 5.2, 6.4, 7.2], "optB88-vdW": [-0.13, 0.82, 4.8, 6.0, 6.9], "RPBE": [0.02, 0.96, 3.2, 4.7, 5.8], "bonds_at_the_saddle": "C–H 1.55 Å", "log10_prefactor": 13.2}, {"step": "Mo((CH3)3CN)2(N(CH3)2)2* → Mo((CH3)3CN)2(CH3NCH2)(N(CH3)2)* + H*", "rev-vdW-DF2": [-0.1, 0.81, 5.5, 6.7, 7.6], "r²SCAN+rVV10": [-0.1, 0.85, 5.0, 6.4, 7.3], "optB88-vdW": [-0.02, 0.89, 4.6, 6.0, 7.0], "RPBE": [0.1, 0.98, 3.6, 5.2, 6.3], "bonds_at_the_saddle": "C–H 1.64 Å", "log10_prefactor": 13.8}, {"step": "Mo((CH3)3CN)2(N(CH3)2)2* → Mo((CH3)3CN)2(N(CH3)2)2(g)", "rev-vdW-DF2": [5.46, 5.46, -33.1, -23.0, -15.9], "r²SCAN+rVV10": [6.24, 6.24, -41.4, -29.8, -21.8], "optB88-vdW": [5.58, 5.58, -34.4, -24.1, -16.9], "RPBE": [0.86, 0.86, 13.0, 13.1, 13.1], "log10_prefactor": 25.0}], "NH3*": [{"step": "N(CH3)2* + NH3* → HN(CH3)2* + NH2*", "rev-vdW-DF2": [-0.19, 0.15, 11.6, 11.7, 11.7], "r²SCAN+rVV10": [-0.19, 0.11, 12.0, 12.0, 12.0], "optB88-vdW": [-0.2, 0.16, 11.6, 11.6, 11.6], "RPBE": [-0.23, 0.07, 12.4, 12.3, 12.3], "bonds_at_the_saddle": "N–H 1.30 Å, N–H 1.30 Å", "log10_prefactor": 13.0}, {"step": "NH3* + NH* → 2 NH2*", "rev-vdW-DF2": [0.03, 0.74, 5.2, 6.3, 7.1], "r²SCAN+rVV10": [-0.11, 0.61, 6.5, 7.4, 8.0], "optB88-vdW": [0.01, 0.73, 5.3, 6.4, 7.2], "RPBE": [0.04, 0.69, 5.6, 6.7, 7.4], "bonds_at_the_saddle": "N–H 1.39 Å, N–H 1.22 Å", "log10_prefactor": 12.8}, {"step": "NH3* + N* → NH2* + NH*", "rev-vdW-DF2": [-0.19, 0.85, 4.3, 5.6, 6.5], "r²SCAN+rVV10": [-0.21, 0.8, 4.8, 6.0, 6.9], "optB88-vdW": [-0.2, 0.87, 4.0, 5.3, 6.3], "RPBE": [-0.06, 0.88, 3.9, 5.3, 6.2], "bonds_at_the_saddle": "N–H 1.20 Å, N–H 1.45 Å", "log10_prefactor": 13.0}, {"step": "NH3* → NH3(g)", "rev-vdW-DF2": [1.28, 1.28, 2.6, 4.8, 6.3], "r²SCAN+rVV10": [1.35, 1.35, 1.9, 4.2, 5.7], "optB88-vdW": [1.3, 1.3, 2.5, 4.7, 6.2], "RPBE": [0.73, 0.73, 8.5, 9.7, 10.4], "log10_prefactor": 16.1}, {"step": "NH3* → NH2* + H*", "values": "as above"}], "H2*": [{"step": "H2* → 2 H*", "values": "as above"}, {"step": "H2* → H2(g)", "values": "as above"}], "(CH3)3CN*": [{"step": "(CH3)3CN* → CH3C(CH2)(CH3)N* + H*", "values": "as above"}], "N(CH3)2*": [{"step": "N(CH3)2* + NH3* → HN(CH3)2* + NH2*", "values": "as above"}, {"step": "N(CH3)2* → CH3NCH2* + H*", "values": "as above"}]}, "the_precursor_alone": {"about": "One dose and purge of the precursor on the clean face at 400 °C, in rev-vdW-DF2's simulation.", "gases_given_off_less_taken_up_per_nm2": {"H2(g)": 16, "CH3C(CH2)CH3(g)": 5.2, "HCN(g)": 5.2, "Mo((CH3)3CN)2(N(CH3)2)2(g)": -2.6}, "left_on_each_nm2": {"N*": 5.6, "C*": 5.2, "CN*": 0.071}, "one_of_its_routes": "Mo((CH3)3CN)2(N(CH3)2)2(g) → 1/2 Mo2N(s) + 2 CH3C(CH2)CH3(g) + 2 HCN(g) + 6 H2(g) + 2 C* + 3/2 N*", "steps": [{"step": "Mo((CH3)3CN)2(N(CH3)2)2(g) → Mo((CH3)3CN)2(N(CH3)2)2*", "values": "as above"}, {"step": "Mo((CH3)3CN)2(N(CH3)2)2* → Mo((CH3)3CN)2(N(CH3)2)* + N(CH3)2*", "values": "as above"}, {"step": "Mo((CH3)3CN)2(N(CH3)2)* → Mo((CH3)3CN)2* + N(CH3)2*", "rev-vdW-DF2": [-0.1, 0.7, 6.7, 7.9, 8.8], "r²SCAN+rVV10": [-0.11, 0.75, 6.2, 7.6, 8.5], "optB88-vdW": [-0.06, 0.66, 7.1, 8.3, 9.1], "RPBE": [-0.28, 0.59, 7.9, 8.9, 9.6], "bonds_at_the_saddle": "Mo–N 3.39 Å", "log10_prefactor": 14.1}, {"step": "Mo((CH3)3CN)2* → Mo(CH3C(CH2)(CH3)N)((CH3)3CN)* + H*", "values": "as above"}, {"step": "Mo(CH3C(CH2)(CH3)N)((CH3)3CN)* → Mo((CH3)3CN)* + CH3C(CH2)(CH3)N*", "values": "as above"}, {"step": "Mo((CH3)3CN)* → Mo(CH3C(CH2)(CH3)N)* + H*", "rev-vdW-DF2": [0.04, 0.85, 4.7, 6.0, 7.0], "r²SCAN+rVV10": [0.05, 0.92, 3.9, 5.4, 6.4], "optB88-vdW": [0.1, 0.91, 4.1, 5.5, 6.5], "RPBE": [0.31, 1.07, 2.4, 4.1, 5.3], "bonds_at_the_saddle": "C–H 1.60 Å", "log10_prefactor": 13.5}, {"step": "Mo(CH3C(CH2)(CH3)N)* → Mo* + CH3C(CH2)(CH3)N*", "rev-vdW-DF2": [0.23, 1.02, 2.3, 4.2, 5.5], "r²SCAN+rVV10": [0.43, 1.08, 1.6, 3.7, 5.1], "optB88-vdW": [0.26, 0.96, 2.9, 4.7, 5.9], "RPBE": [0.43, 0.86, 3.9, 5.5, 6.7], "bonds_at_the_saddle": "Mo–N 2.79 Å", "log10_prefactor": 13.1}, {"step": "CH3C(CH2)(CH3)N* → CH3C(CH2)CH3* + N*", "times": "2", "values": "as above"}, {"step": "CH3C(CH2)CH3* → CH3C(CH2)CH3(g)", "times": "2", "values": "as above"}, {"step": "N(CH3)2* → CH3NCH2* + H*", "times": "2", "values": "as above"}, {"step": "CH3NCH2* → CH3NCH* + H*", "times": "2", "values": "as above"}, {"step": "CH3NCH* → CH3NC* + H*", "times": "2", "values": "as above"}, {"step": "CH3NC* → CN* + CH3*", "times": "2", "values": "as above"}, {"step": "CH3* → CH2* + H*", "times": "2", "values": "as above"}, {"step": "CH2* → CH* + H*", "times": "2", "values": "as above"}, {"step": "CH* → C* + H*", "times": "2", "values": "as above"}, {"step": "CN* + H* → HCN*", "times": "2", "values": "as above"}, {"step": "HCN* → HCN(g)", "times": "2", "values": "as above"}, {"step": "2 H* → H2*", "times": "6", "values": "as above"}, {"step": "H2* → H2(g)", "times": "6", "values": "as above"}, {"step": "Mo* → Mo(s)", "reaction_energy_eV": {"rev-vdW-DF2": -2.04, "r²SCAN+rVV10": -2.27, "optB88-vdW": -1.96, "RPBE": -2.14}}, {"step": "2 Mo(s) + N* → Mo2N(s)", "times": "1/2", "reaction_energy_eV": {"rev-vdW-DF2": 0.17, "r²SCAN+rVV10": 0.2, "optB88-vdW": 0.15, "RPBE": 0.36}}]}, "by_thermodynamics": {"about": "Each reactant's most favourable overall reaction by itself or with the film, whatever its rate, among the calculated solids and this network's gases, by rev-vdW-DF2's free energy at 300 °C.", "Mo((CH3)3CN)2(N(CH3)2)2": {"reaction": "27 Mo2N(s) + Mo((CH3)3CN)2(N(CH3)2)2(g) → 12 Mo2C(s) + 31 MoN(s) + 15 H2(g)", "electronic energy, and free energy at 200, 300 and 400 °C with each gas at 1 bar, in eV": {"rev-vdW-DF2": [-6.2, -15.53, -16.76, -17.99], "r²SCAN+rVV10": [-5.77, -15.1, -16.34, -17.57], "optB88-vdW": [-5.97, -15.3, -16.53, -17.77], "RPBE": [-1.0, -10.33, -11.56, -12.79]}, "agreement": "The functionals agree on the sign at 300 °C, where they differ by up to 5.20 eV, or 34% of its mean size."}, "NH3": {"reaction": "Mo2N(s) + NH3(g) → 2 MoN(s) + 3/2 H2(g)", "electronic energy, and free energy at 200, 300 and 400 °C with each gas at 1 bar, in eV": {"rev-vdW-DF2": [-0.3, -0.66, -0.67, -0.69], "r²SCAN+rVV10": [-0.24, -0.6, -0.61, -0.63], "optB88-vdW": [-0.39, -0.75, -0.76, -0.78], "RPBE": [0.36, 0.0, -0.01, -0.03]}, "agreement": "The functionals agree on the sign at 300 °C, where they differ by up to 0.75 eV, or 146% of its mean size."}, "H2": "none"}, "decomposition_in_the_gas": {"method": "Single points in Gaussian bases in our DFT code, on PBE0-D3(BJ) structures, for the single steps that a search with the learned potential OrbMol-v2 found likeliest. Saddles have transition-state theory's rates, and bonds that break without one a ceiling, from rejoining at every collision. The rates are for 10 Pa of the vapour in 100 Pa of N2, and are forward ones alone, so less is lost where the products rejoin. Surfaces, chains and routes of several steps aren't counted, and can be far faster. Against 5 measured rates of silanes' and aluminium alkyls' eliminations at high pressure, the rates were off by a mean factor of 18.1 in ωB97M-V, 19.8 in PBE0-D3(BJ) and 86.0 in r²SCAN-D4. As free-energy barriers, in ωB97M-V, 8 differences between them of over 0.2 eV (0.68 on average) were 29% off, and 100% had the right sign. So ωB97M-V missed our pass mark (tenfold, with differences under 50% off and 85% right in sign). No transition metal's rate was checked, nor the slowing at low pressure. These rates aren't in the simulation.", "Mo((CH3)3CN)2(N(CH3)2)2": {"fastest_at_400_°C": "Mo((CH3)3CN)2(N(CH3)2)2 → Mo(CH3C(CH3)N)((CH3)3CN)(N(CH3)2)2 + CH3", "log10 of a ceiling on the calculated channels' forward rate per second at 200, 300 and 400 °C": {"ωB97M-V": [-6.4, -2.9, 0.1], "PBE0-D3(BJ)": [-5.2, -2.0, 0.5], "r²SCAN-D4": [-5.2, -1.6, 1.5], "ωB97M(2)": [-6.3, -3.0, -0.6]}}, "NH3": {"fastest_at_400_°C": "NH3 → NH2 + H", "log10 of a ceiling on the calculated channels' forward rate per second at 200, 300 and 400 °C": {"ωB97M-V": [-38.2, -29.6, -23.6], "PBE0-D3(BJ)": [-36.8, -28.6, -22.7], "r²SCAN-D4": [-36.3, -28.1, -22.3], "ωB97M(2)": [-38.4, -29.8, -23.8], "CCSD(T)": [-37.9, -29.4, -23.5]}}, "H2": {"fastest_at_400_°C": "H2 → 2 H", "log10 of a ceiling on the calculated channels' forward rate per second at 200, 300 and 400 °C": {"ωB97M-V": [-39.8, -31.6, -25.8], "PBE0-D3(BJ)": [-38.0, -30.1, -24.5], "r²SCAN-D4": [-39.4, -31.3, -25.6], "ωB97M(2)": [-39.8, -31.6, -25.8], "CCSD(T)": [-40.2, -31.9, -26.1]}}}}, "simulated_growth": {"about": "Simulated every 25 °C. Growth is the metal's atoms a nm² in the last cycle, and counts from 0.15. It's unlimited, as in chemical vapour deposition, if it's over 30 or if a dose of the precursor by itself still deposits over a quarter as much after 200 to 1,900 s of it, on the shared steps, which lack any traps or routes that this cycle's add. That deposit may then still be changing, by tenfold or more. What one reactant deposits otherwise is named at about that share, and etching is a net loss of the metal. Such rates assume an endless supply of gas. Self-limited growth needn't be saturated, since the cycle may clear the residues that stop a reactant by itself. A window is where growth is self-limited, the metal's share of the deposit is within 9 at.% of the film's, the precursor doesn't go on depositing with its residues, and no foreign solid is named. One is named only if it's favoured at the end of every dose (in unlimited growth, of the precursor's), among the elements and the incomplete set of compounds, nearly all binary, that were calculated. The face also has to hold over one atom a nm² of each of its foreign elements, even if only in whole ligands, so a solid may be favoured within a window too. Of several, the one that gains most for each of its atoms is named, though another may be more stable. Wherever growth passed those tests as self-limited, up to five cycles were also run with the precursor's dose 100 times as long, and likewise with that of any co-reactant with Al or Zn. The precursor's part of a deposit is its metal, and that co-reactant's is all the rest. Unless that part was then under 4.5 atoms a nm², or under 7.5 times the usual growth, whole runs followed with the dose 10 and 100 times as long, and one that swings gives its mean. A rise from one length to the next is steep if each usual dose's length adds over 0.15 atoms a nm², and over a quarter of the usual growth. Growth doesn't count as self-limited where that part passes 45 atoms a nm² (80 for the precursor on a metal, with a co-reactant of Si or B, or with one of Al or Zn where the precursor alone deposits under 0.15) with or after a steep rise, even if it then levels off. Where the hundredfold dose gave under 45, but over 13.5 and over 22.5 times the usual growth, a dose 1,000 times as long was run too, which counts only if its own rise is steep. All those runs start from the clean face, which a longer dose can poison sooner, so a rise can be missed. The amounts are given up to 400 °C, and not for the further runs. All four functionals put every checked deposition from a halide, a carbonyl or RuO4 too far uphill, by about half of its enthalpy's mean size, so a lack of growth, or etching, may be false even where they agree.", "doubt": "On a nitride the model has only some of the states through which a real cycle may run, and the metal has to lose its halogens and organic ligands before it joins the film. That can decide the outcome, so a lack of growth may be false. In rev-vdW-DF2 a deposit of another composition grows at 400 to 625 °C, which doesn't count as the film. At 400 °C the solids gain 1.0 N for each Mo. The precursor's carbon has no sink in the model's main runs, so any that stays shuts the face, and limits the growth by assumption. A lack of deposition by the precursor alone, or a window's upper end, is therefore no sign that it's stable. In the other limit, if its carbon can also become graphite with no barrier, which may be too easy, the precursor alone first goes on depositing at 425 °C in rev-vdW-DF2. Only bare C atoms and chains become graphite, so any other fragments can jam the face, and delay that by over 100 K. Near or below the simulated amounts of C* and N*, DFT's layers rebuild the face or react, so their saturation is unsure, and a real face may go on reacting.", "rev-vdW-DF2": {"outcomes": {"50 to 375 °C": "no growth of Mo2N, with solid C favoured", "400 to 425 °C": "self-limited growth, off the film's composition, with solid C favoured", "450 to 625 °C": "self-limited growth, off the film's composition", "650 °C": "self-limited growth; a dose converts or removes nearly all of the main solid within reach, so the amounts may depend on that assumed depth"}, "°C": [100, 150, 200, 250, 300, 350, 400], "Mo in a cycle": [0, 0, 0, 0, 0.0099, 0.051, 0.26], "N in a cycle": [0, 0, 0, 0, 0.0099, 0.051, 0.26], "Mo from the precursor alone, with no sink for its carbon": [0, 0, 0, 0, 0.027, 0, 0], "Mo from the precursor alone, if its residues can form solids, and its carbon graphite, with no barrier": [0, 0, 0, 0, 0, 0.0085, 0.11], "still_changing_in_the_last_cycle": "50 °C", "C left in broken ligands by its first dose": [8.2, 8.1, 8.1, 8.1, 7.2, 5.0, 5.4], "at_375_°C_where_the_cycles_give_no_growth": {"left_on_each_nm2": {"N*": 11, "C*": 4.6, "Mo((CH3)3CN)N*": 0.18}, "most_limiting_step": "2 N* → N2*, in the dose and purge of NH3. Its barrier on the bare face is 2.63 eV. Made ten times faster both ways, it raises the growth a few cycles later from 0.12 to 0.28, the most of 32 tried that pile up no residue. Over the last 20 of 200 more cycles the mean growth is 0.28 with that haste, and 0.12 without."}}, "r²SCAN+rVV10": {"outcomes": {"50 °C": "no growth of Mo2N, with solid MoC favoured", "75 to 150 °C": "no growth of Mo2N", "175 to 250 °C": "no growth of Mo2N, with solid C favoured", "275 to 300 °C": "no growth of Mo2N", "325 to 375 °C": "no growth of Mo2N, with solid C favoured", "400 to 450 °C": "self-limited growth, off the film's composition, with solid C favoured", "475 to 650 °C": "self-limited growth, off the film's composition"}, "°C": [100, 150, 200, 250, 300, 350, 400], "Mo in a cycle": [0, 0, 0.0084, 0.11, 0.038, 0.071, 0.21], "N in a cycle": [0, 0, 0.0084, 0.11, 0.038, 0.071, 0.21], "Mo from the precursor alone, with no sink for its carbon": [0, 0, 0, 0, 0, 0.027, 0], "Mo from the precursor alone, if its residues can form solids, and its carbon graphite, with no barrier": [0, 0, 0, 0, 0, 0, 0.018], "still_changing_in_the_last_cycle": "75 °C", "C left in broken ligands by its first dose": [8.2, 8.3, 8.3, 8.3, 8.0, 6.3, 6.2], "at_375_°C_where_the_cycles_give_no_growth": {"left_on_each_nm2": {"N*": 11, "C*": 3.0, "Mo((CH3)3CN)N*": 0.86, "CH2CC*": 0.084}, "most_limiting_step": "None was confirmed. Making NH* + H* → NH2* ten times faster both ways raises the growth a few cycles later from 0.13 to 0.26, the most of 26 tried that pile up no residue, but that gain fades. Over the last 20 of 200 more cycles the mean growth is 0.18 with that haste, and 0.13 without. No other step was followed so long."}}, "optB88-vdW": {"outcomes": {"50 °C": "no growth of Mo2N, with solid MoC favoured", "75 to 100 °C": "no growth of Mo2N, with solid C favoured", "125 to 150 °C": "no growth of Mo2N", "175 to 200 °C": "no growth of Mo2N, with solid C favoured", "225 °C": "no growth of Mo2N", "250 to 400 °C": "no growth of Mo2N, with solid C favoured", "425 to 450 °C": "self-limited growth, off the film's composition, with solid C favoured", "475 to 625 °C": "self-limited growth, off the film's composition", "650 °C": "self-limited growth; a dose converts or removes nearly all of the main solid within reach, so the amounts may depend on that assumed depth"}, "°C": [100, 150, 200, 250, 300, 350, 400], "Mo in a cycle": [0, 0, 0, 0, 0, 0.024, 0.14], "N in a cycle": [0, 0, 0, 0, 0, 0.024, 0.14], "Mo from the precursor alone, with no sink for its carbon": [0, 0, 0, 0, 0.015, 0, 0], "Mo from the precursor alone, if its residues can form solids, and its carbon graphite, with no barrier": [0, 0, 0, 0, 0, 0.007, 0.084], "C left in broken ligands by its first dose": [8.1, 8.1, 8.1, 7.9, 6.3, 5.2, 5.5], "at_400_°C_where_the_cycles_give_no_growth": {"left_on_each_nm2": {"N*": 11, "C*": 5.1}, "most_limiting_step": "2 N* → N2*, in the dose and purge of NH3. Its barrier on the bare face is 2.56 eV. Made ten times faster both ways, it raises the growth a few cycles later from 0.14 to 0.32, the most of 31 tried that pile up no residue. Over the last 20 of 200 more cycles the mean growth is 0.32 with that haste, and 0.14 without."}}, "RPBE": {"outcomes": {"50 to 650 °C": "no growth of Mo2N"}, "°C": [100, 150, 200, 250, 300, 350, 400], "Mo in a cycle": [0, 0, 0, 0, 0, 0, 0], "N in a cycle": [0, 0, 0, 0.0053, 0.017, 0.0088, 0], "Mo from the precursor alone, with no sink for its carbon": [0, 0, 0, 0, 0, 0, 0], "Mo from the precursor alone, if its residues can form solids, and its carbon graphite, with no barrier": [0, 0, 0, 0, 0, 0, 0], "still_changing_in_the_last_cycle": "350 °C", "C left in broken ligands by its first dose": [0.15, 0.044, 0.017, 0.0078, 0, 0, 0], "at_400_°C_where_the_cycles_give_no_growth": {"left_on_each_nm2": {"N*": 5.8}, "most_limiting_step": "Mo((CH3)3CN)2(N(CH3)2)2* → Mo((CH3)3CN)2(N(CH3)2)* + N(CH3)2*, in the dose and purge of Mo((CH3)3CN)2(N(CH3)2)2. Its barrier on the bare face is 0.58 eV. Made ten times faster both ways, it raises the growth a few cycles later from 0.0002 to 0.002, the most of 29 tried that pile up no residue. Over the last 20 of 200 more cycles the mean growth is 0.0011 with that haste, and 0.00019 without."}}, "rev-vdW-DF2, if every adsorbate crowds every other": {"50 to 200 °C": "no growth of Mo2N, with solid MoC favoured", "225 to 275 °C": "no growth of Mo2N, with solid C favoured", "300 to 500 °C": "no growth of Mo2N", "525 to 575 °C": "no growth of Mo2N, with solid C favoured", "600 to 650 °C": "self-limited growth, off the film's composition, with solid C favoured"}}, "one_simulated_cycle": {"about": "Cycle 61 of rev-vdW-DF2's simulation at 400 °C, on each nm². Only the largest amounts are given.", "doses": [{"dose": "Mo((CH3)3CN)2(N(CH3)2)2", "gases_given_off_less_taken_up": {"H2(g)": 1.6, "HCN(g)": 0.52, "CH3C(CH2)CH3(g)": 0.49, "Mo((CH3)3CN)2(N(CH3)2)2(g)": -0.26, "N2(g)": 0.027}, "left_after_its_purge": {"N*": 11, "C*": 5.4}, "change_in_solids": {"MoN(s)": 0.23}}, {"dose": "NH3", "gases_given_off_less_taken_up": {"H2(g)": 0.73, "NH3(g)": -0.52, "HCN(g)": 0.13, "N2(g)": 0.059, "CH3C(CH2)CH3(g)": 0.029}, "left_after_its_purge": {"N*": 11, "C*": 5.0, "CN*": 0.31}, "change_in_solids": {"MoN(s)": 0.028}}, {"dose": "H2", "gases_given_off_less_taken_up": {"HCN(g)": 0.38, "H2(g)": -0.28, "NH3(g)": 0.038, "N2(g)": 0.03, "CH4(g)": 0.015}, "left_after_its_purge": {"N*": 11, "C*": 4.9}, "change_in_solids": {}}]}, "simulated_window_up_to_400_°C": {"rev-vdW-DF2": "none", "r²SCAN+rVV10": "none", "optB88-vdW": "none", "RPBE": "none", "agreement": "No functional has one.", "rev-vdW-DF2, if every adsorbate crowds every other": "none", "rev-vdW-DF2, if the steps whose tops weren't found have no barrier": "none", "self-limited growth, without the window's other conditions": {"rev-vdW-DF2": "400 °C", "r²SCAN+rVV10": "400 °C", "optB88-vdW": "none", "RPBE": "none"}}}